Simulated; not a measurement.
{"formula": "YMg4Pt", "space_group": "Pmma", "property": "relaxed structure and formation energy", "method": {"name": "r²SCAN", "program": "our DFT code", "known_error": "On alloys and other crystals with few anions or none in our tests, it missed measured formation enthalpies by 0.05 eV per atom and volumes by 1.5% on average. Its competing phases and elements may have used any of our builds. Put on one zero, their energies agreed within 0.13 meV per atom in nine of ten, but about one magnetic run in fifty ended in another state."}, "notes": ["A learned potential took the relaxation's first steps, and DFT finished it. No distortion of lower symmetry was looked for, except any that an order of spins or orbitals brings, so the crystal may be unstable against one.", "The values with spin–orbit coupling rest on a further run, with no atom moved. All the others leave it out. In our tests on six compounds, our DFT code and VASP differed by 0.01 eV per atom on average in the coupling's effect on the formation energy.", "The hull is built from a list of measured and predicted phases of these elements, in the same method. Most of those were relaxed by a learned potential and then loosely by DFT, which in a few left the potential's cell as it was.", "In our tests the cohesive energies of 22 transition metals missed by 0.4 eV per atom on average, and a compound carries its elements' errors in proportion.", "The states at the Fermi level are averaged over about 0.1 eV.", "A label such as Mg1 counts that element's sites, in the structure's order.", "The formation energy is relative to hcp Y (ferromagnetic in r²SCAN, unlike the real metal; the moments lower that metal by about 40 meV per Y atom), hcp Mg and fcc Pt.", "Our list of phases has no other structure of this formula, so none was compared."], "structure": {"cell": {"a": 8.67, "b": 4.209, "c": 7.353}, "sites": [["Y", "2e", 0.25, 0, 0.4065], ["Mg", "2a", 0, 0, 0], ["Mg", "2f", 0.25, 0.5, 0.0468], ["Mg", "4j", 0.0641, 0.5, 0.6956], ["Pt", "2e", 0.25, 0, 0.7926]], "relaxed_in": "r²SCAN", "before_relaxation": {"source": "a guess, made by putting other elements into a known structure and scaling its cell", "space_group": "Pmma", "cell": {"a": 8.819, "b": 4.085, "c": 7.483}, "sites": [["Y", "2e", 0.25, 0, 0.4027], ["Mg", "2a", 0, 0, 0], ["Mg", "2f", 0.25, 0.5, 0.0516], ["Mg", "4j", 0.0584, 0.5, 0.6916], ["Pt", "2e", 0.25, 0, 0.7955]]}}, "values": {"formation_energy_eV_per_atom": -0.483, "energy_above_hull_meV_per_atom": 29, "cohesive_energy_eV_per_atom": 3.26, "band_gap_eV": 0.0, "states_at_fermi_level_per_eV_per_atom": 0.47, "unenhanced_sommerfeld_coefficient_mJ_per_K2_per_mol_of_atoms": 1.12, "density_g_per_cm3": 4.72, "volume_Å3_per_atom": 22.36, "magnetic_order": "none", "formation_energy_with_spin_orbit_eV_per_atom": -0.472, "band_gap_with_spin_orbit_eV": 0.0, "states_at_fermi_level_with_spin_orbit_per_eV_per_atom": 0.47, "dimensions_of_bonding": 3, "is_polar": false, "nearest_neighbours_Å": {"Mg–Pt": 2.65, "Y–Pt": 2.84}, "neighbours": {"Y": "1 Pt at 2.84 Å and 10 Mg (2 at 3.38, 4 at 3.40 and 4 at 3.52 Å)", "Mg1": "2 Pt at 2.65 Å (180° apart) and 8 Mg (4 at 3.04 and 4 at 3.12 Å)", "Mg2": "2 Pt at 2.81 Å, 8 Mg (6 at 3.04 and 2 at 3.32 Å) and 2 Y at 3.38 Å [distorted cuboctahedron]", "Mg3": "2 Pt at 2.74 Å (100° apart), 6 Mg at 3.04 to 3.32 Å and 4 Y (2 at 3.40 and 2 at 3.52 Å)", "Pt": "8 Mg (2 at 2.65, 4 at 2.74 and 2 at 2.81 Å) and 1 Y at 2.84 Å"}, "lowest_mixture_of_other_formulas": [{"formula": "Y5Mg16Pt5", "space_group": "Cmcm", "share_of_atoms": 0.867, "formation_energy_eV_per_atom": -0.591, "structure_is_by_analogy": true}, {"formula": "Mg", "share_of_atoms": 0.133}], "energy_above_that_mixture_meV_per_atom": 29}, "notes_on_the_results": {"notes": ["No lower state came from starting with parallel spins."]}, "run_times": {"relaxation_and_ground_state": ["The learned potential PET-MAD, first guess at the structure, which DFT may not use (12 atoms): 11 s on 4 vCPUs (AMD EPYC).", "Our DFT code, r²SCAN single point, 5 runs (12 atoms): from 14 s (112 k-points, light settings) to 26 s (112 k-points, spin-polarised, light settings) on 4 vCPUs (AMD EPYC), summing to 96 s.", "Our DFT code, r²SCAN relaxation, 2 runs (12 atoms): 16 s (320 k-points, 5 steps) and 17 s (144 k-points, 6 steps) on 16 vCPUs (AMD EPYC).", "Our DFT code, r²SCAN single point with band energies (12 atoms, 168 k-points, bands at 186 k-points): 11 s on 16 vCPUs (AMD EPYC).", "Our DFT code, r²SCAN single point with density of states (12 atoms, 72 k-points, 576-point k-mesh for the density of states): 10 s on 16 vCPUs (AMD EPYC).", "Our DFT code, r²SCAN+SOC single point with density of states (12 atoms, 72 k-points, 576-point k-mesh for the density of states): 28 s on 16 vCPUs (AMD EPYC).", "Together these used 29 vCPU-minutes."]}}